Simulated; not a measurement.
{"formula": "LiAl3", "space_group": "Pm-3m", "property": "the elastic constants, and the bulk, shear and Young's moduli", "method": {"name": "small strains, starting from the crystal as relaxed in MS2", "program": "VASP 6.6.1", "run_in": "MS2", "as_run": ["VASP strained the relaxed crystal, in MS2."], "in_general": "The cell is strained slightly along each independent direction, its atoms are relaxed, and the elastic constants are read from the stresses, in the ground state's own method and magnetic order. The moduli are Hill's means for a dense polycrystal at 0 K. They say how a perfect crystal gives at first, and nothing of when it yields or breaks. Our DFT code, VASP or ABINIT gives the forces and stresses, and our own scripts fit the constants to them. Outside our DFT code they also relax the atoms, and they correct VASP's stress for its cutoff."}, "notes": ["VASP strained the relaxed crystal, in MS2."], "values": {"bulk_modulus_in_GPa": 71, "shear_modulus_in_GPa": 47, "Young's_modulus_in_GPa": 115}, "structure": {"cell": {"a": 3.989}, "sites": [["Li", "1a", 0, 0, 0], ["Al", "3c", 0, 0.5, 0.5]], "relaxed_in": "MS2", "starting_structure": "a calculated one from the Materials Project"}, "notes_on_the_results": {"notes": ["Elastic constants in GPa (atoms relaxed under strains of about 2%): C₁₁ = 153, C₁₂ = 30.5, C₄₄ = 38.8.", "A polycrystal, by Hill's mean: bulk modulus 71.4 GPa, shear modulus 46.7 GPa, Young's modulus 115 GPa, Poisson's ratio 0.23."]}, "run_times": {"this_calculation": ["The learned potential PET-OMat, finite-difference Hessian to precondition DFT's relaxation, 2 runs (4 atoms): 1 s each on 4 vCPUs (AMD EPYC).", "VASP, MS2 relaxation in a fixed cell for the elastic constants, 2 runs (4 atoms, 19×19×19 k-mesh, 1 step): 2.7 to 11 min each on 16 vCPUs (AMD EPYC).", "Together these used 3.7 vCPU-hours."]}}